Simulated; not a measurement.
{"material": "amorphous Si₈₉Y₁₁ oxide", "family": "silicate glasses and oxynitrides", "design": {"base": "Si", "second": "Y", "second_percent": 11, "third": null, "third_percent": 0, "fourth": null, "fourth_percent": 0, "nitrogen": 0}, "nominal_atomic_percent": {"O": 66.04, "Si": 30.22, "Y": 3.74}, "method": "One cell of this glass, which learned potentials quenched from the melt and DFT then relaxed. One cell's values scatter about the glass's. Springs kept the hot anions from pairing. So fast a quench leaves more disorder than a real glass has, and the composition may really crystallise or unmix. VASP then calculated the cells in r²SCAN+rVV10 at one k-point, without spin. A cell counts as relaxed if no force is over 0.15 eV/Å. A learned potential proposes how the ions follow a strain or a field, and directions in which it slides are pinned. That can leave one cell's modulus a fifth too high. The moduli are Voigt's averages, an upper bound. Neighbours are counted within 1.32 times the cation's usual distance to its three nearest anions, and their means are over the cations. The mean bond length averages each kind of bond's median. The formation energy is from the elements' crystals and molecules, whose runs had their own cutoff and k-meshes, with no correction. The electrons' responses are plain r²SCAN's. The spectrum is of independent electrons on a finer mesh, with the empty bands raised by HSE06's shift. Tauc's line is fitted where α is 30,000 to 200,000 per cm, and no gap is given where it ends well below the cells' lowest transitions. The index is at 633 nm, from ε∞ in a finite field, with that spectrum's dispersion.", "check_against_measurements": {"summary": "Against measurements on dense films and bulk glasses of oxides and oxynitrides, this method's mean error, and its root-mean-square error in a change, were: density 1% low and 5% (45 cases); Young's modulus 18% low and 21% (29 cases); index 1% high and 3% (34 cases); dielectric constant κ 3% low and 37% (76 cases); Tauc gap 13% low and 23% (31 cases, and 1 with no value). Over amorphous materials of all sorts, they were 1% high and 2% for 50 bond lengths, and 1% high and 13% for 53 coordination numbers. No formation energy or thermal conductivity was compared.", "properties": {"density": {"bar": "met", "least_change_taken_as_resolved": "12%"}, "Young's modulus": {"bar": "missed, with an error in a change of 21% (23% among films), against a bar of 11% and 64% for predicting no change", "least_change_taken_as_resolved": "26%"}, "refractive index": {"bar": "missed, with an error in a change of 4.1% among films, against a bar of 3.5% and 19% for predicting no change", "least_change_taken_as_resolved": "7%"}, "dielectric constant κ": {"bar": "missed, with an error in a change of 37% (45% among films), against a bar of 15% and 90% for predicting no change", "least_change_taken_as_resolved": "57%"}, "Tauc gap": {"bar": "missed, with an error in a change of 23%, against a bar of 9% and 39% for predicting no change", "least_change_taken_as_resolved": "26%"}, "mean bond length": {"bar": "missed, with an error in a change of 2.7% among films, against a bar of 2% and 22% for predicting no change", "least_change_taken_as_resolved": "4%"}, "mean coordination number": {"bar": "missed, with an error in a change of 13% (15% among films), against a bar of 10% and 69% for predicting no change", "least_change_taken_as_resolved": "17%"}}}, "atoms_in_the_cell": {"O": 68, "Si": 31, "Y": 4}, "density_g_per_cm3": 2.388, "youngs_modulus_gpa": 54.439, "mean_coordination": 4.2, "mean_bond_length_angstrom": 1.744, "formation_energy_ev_per_atom": -3.051, "bulk_modulus_gpa": 30.431, "shear_modulus_gpa": 22.648, "failures": [], "structure_from_the_learned_potential": {"cubic_cell_side_angstrom": 11.733, "positions_angstrom": {"O": [[4.162, 8.845, 1.081], [8.543, 2.951, 9.769], [7.072, 7.474, 8.445], [0.016, 6.899, 1.197], [1.626, 1.635, 9.346], [10.519, 1.929, 11.125], [11.117, 11.635, 9.561], [4.174, 0.656, 9.885], [10.962, 2.7, 8.652], [1.923, 6.053, 5.788], [2.246, 8.03, 8.582], [0.144, 6.657, 9.833], [2.937, 9.333, 5.831], [9.411, 10.052, 8.231], [5.33, 0.603, 5.657], [2.137, 10.637, 1.35], [3.858, 5.227, 7.639], [9.251, 11.162, 11.419], [4.162, 7.729, 4.315], [2.128, 1.476, 4.328], [8.244, 6.101, 4.45], [11.066, 8.61, 5.207], [9.203, 7.565, 6.763], [7.72, 5.443, 6.985], [6.617, 1.329, 10.647], [0.041, 7.48, 7.389], [2.145, 1.997, 1.339], [5.507, 10.765, 11.512], [3.614, 10.105, 3.345], [3.416, 9.547, 10.41], [0.624, 10.897, 4.513], [7.302, 11.218, 4.158], [3.765, 2.649, 8.206], [4.625, 1.304, 0.669], [9.18, 6.973, 2.182], [2.437, 5.765, 1.584], [9.713, 6.878, 11.366], [3.297, 2.931, 10.808], [8.291, 0.528, 8.823], [11.604, 10.571, 6.981], [9.37, 6.162, 8.928], [0.781, 3.818, 4.912], [8.547, 8.826, 3.898], [7.366, 10.917, 6.706], [5.493, 9.736, 5.249], [2.895, 3.936, 3.488], [5.813, 6.22, 5.295], [5.698, 8.309, 10.637], [4.183, 3.794, 1.255], [1.449, 3.858, 7.925], [6.551, 2.369, 8.156], [10.547, 4.493, 10.56], [10.969, 5.925, 5.549], [2.7, 10.69, 8.092], [11.28, 11.583, 0.781], [6.812, 3.799, 5.174], [3.232, 3.304, 5.921], [4.671, 8.687, 8.249], [0.885, 1.473, 6.875], [1.963, 8.21, 2.417], [9.219, 10.963, 2.435], [10.293, 9.045, 1.027], [0.701, 6.091, 3.488], [4.753, 5.657, 2.868], [6.885, 10.004, 9.051], [9.759, 10.861, 5.006], [11.723, 9.22, 9.302], [6.587, 7.45, 3.01]], "Si": [[8.171, 7.334, 3.39], [7.443, 1.832, 9.335], [9.938, 10.591, 1.06], [5.264, 0.58, 11.113], [0.691, 5.452, 4.966], [5.367, 6.762, 3.81], [10.584, 0.34, 11.026], [0.627, 7.816, 8.82], [3.204, 1.915, 9.571], [7.21, 5.299, 5.453], [3.49, 2.478, 0.63], [4.7, 9.371, 11.391], [10.396, 6.043, 10.166], [2.198, 3.05, 4.635], [11.192, 10.22, 5.381], [4.035, 9.327, 4.685], [10.132, 3.041, 9.993], [1.301, 6.757, 2.173], [2.988, 3.922, 7.456], [8.336, 6.674, 7.813], [2.934, 9.44, 1.988], [6.115, 8.59, 9.093], [6.334, 11.114, 5.468], [7.978, 10.824, 8.189], [10.964, 10.405, 8.506], [3.224, 9.404, 8.817], [10.239, 7.429, 1.049], [8.676, 10.44, 3.88], [3.526, 4.793, 2.295], [0.739, 2.372, 8.167], [10.711, 7.376, 6.197]], "Y": [[2.03, 11.561, 6.182], [5.519, 2.597, 6.394], [3.498, 7.087, 6.629], [1.279, 0.45, 2.452]]}}, "structure_relaxed_by_dft": {"cubic_cell_side_angstrom": 11.718, "positions_angstrom": {"O": [[4.162, 8.822, 1.09], [8.525, 2.961, 9.762], [7.069, 7.471, 8.429], [0.015, 6.888, 1.199], [1.611, 1.629, 9.33], [10.503, 1.926, 11.105], [11.12, 11.627, 9.541], [4.167, 0.642, 9.876], [10.936, 2.696, 8.631], [1.919, 6.029, 5.799], [2.249, 8.028, 8.566], [0.163, 6.64, 9.814], [2.926, 9.326, 5.832], [9.401, 10.043, 8.224], [5.293, 0.588, 5.67], [2.132, 10.616, 1.328], [3.864, 5.227, 7.642], [9.243, 11.148, 11.392], [4.147, 7.722, 4.308], [2.149, 1.471, 4.325], [8.232, 6.097, 4.442], [11.067, 8.596, 5.178], [9.187, 7.574, 6.742], [7.717, 5.436, 6.972], [6.606, 1.33, 10.635], [0.04, 7.493, 7.374], [2.138, 1.996, 1.355], [5.504, 10.744, 11.509], [3.596, 10.101, 3.344], [3.415, 9.532, 10.402], [0.639, 10.887, 4.501], [7.285, 11.214, 4.156], [3.748, 2.639, 8.198], [4.616, 1.291, 0.676], [9.162, 6.97, 2.173], [2.425, 5.746, 1.577], [9.708, 6.883, 11.337], [3.283, 2.908, 10.8], [8.285, 0.542, 8.81], [11.598, 10.546, 6.968], [9.375, 6.158, 8.901], [0.776, 3.805, 4.911], [8.533, 8.821, 3.902], [7.357, 10.903, 6.698], [5.486, 9.712, 5.242], [2.888, 3.934, 3.485], [5.807, 6.218, 5.292], [5.698, 8.291, 10.626], [4.184, 3.78, 1.255], [1.44, 3.857, 7.916], [6.532, 2.373, 8.142], [10.545, 4.487, 10.548], [10.947, 5.91, 5.555], [2.703, 10.696, 8.084], [11.274, 11.565, 0.776], [6.797, 3.789, 5.162], [3.225, 3.306, 5.921], [4.668, 8.686, 8.237], [0.88, 1.473, 6.852], [1.965, 8.191, 2.425], [9.209, 10.954, 2.433], [10.285, 9.038, 1.025], [0.703, 6.083, 3.497], [4.743, 5.647, 2.874], [6.874, 10.002, 9.046], [9.754, 10.852, 5.002], [11.713, 9.211, 9.3], [6.573, 7.452, 3.007]], "Si": [[8.159, 7.332, 3.384], [7.429, 1.841, 9.323], [9.924, 10.581, 1.056], [5.261, 0.572, 11.104], [0.684, 5.439, 4.971], [5.355, 6.759, 3.806], [10.583, 0.338, 11.006], [0.63, 7.81, 8.807], [3.192, 1.896, 9.558], [7.202, 5.29, 5.443], [3.484, 2.465, 0.637], [4.699, 9.348, 11.383], [10.394, 6.037, 10.146], [2.199, 3.047, 4.634], [11.19, 10.207, 5.367], [4.021, 9.319, 4.681], [10.115, 3.042, 9.977], [1.296, 6.742, 2.174], [2.983, 3.927, 7.457], [8.333, 6.672, 7.796], [2.927, 9.423, 1.985], [6.112, 8.583, 9.08], [6.317, 11.095, 5.468], [7.971, 10.819, 8.182], [10.957, 10.392, 8.493], [3.223, 9.402, 8.806], [10.226, 7.423, 1.042], [8.664, 10.436, 3.88], [3.522, 4.784, 2.289], [0.728, 2.368, 8.147], [10.697, 7.374, 6.181]], "Y": [[2.054, 11.559, 6.169], [5.504, 2.592, 6.381], [3.49, 7.077, 6.63], [1.29, 0.435, 2.462]]}}, "run_times": ["melt and quench on the learned potential PET-MAD-S 1.6 (with VASP's single points, to correct its pressure), 6 runs (98 to 103 atoms): 5,059 to 6,545 s each on 4 vCPUs (AMD EPYC).", "r²SCAN+rVV10 relaxation in VASP, 6 runs (98 to 103 atoms): 278 to 855 s each on 16 vCPUs (AMD EPYC, Intel Xeon).", "r²SCAN response to a field in VASP, 4 runs (100 to 103 atoms): 1,241 to 1,868 s each on 16 vCPUs (AMD EPYC, Intel Xeon).", "r²SCAN+rVV10 force constants in VASP, 4 runs (100 to 103 atoms): 629 to 836 s each on 16 vCPUs (AMD EPYC, Intel Xeon).", "r²SCAN+rVV10 elastic constants in VASP, 5 runs (98 to 103 atoms): 740 to 3,076 s each on 16 vCPUs (AMD EPYC, Intel Xeon).", "HSE06 levels in VASP, 4 runs (100 to 103 atoms): 157 to 246 s each on 16 vCPUs (AMD EPYC, Intel Xeon).", "r²SCAN optical spectrum in VASP, 4 runs (100 to 103 atoms): 540 to 932 s each on 16 vCPUs (AMD EPYC).", "r²SCAN response to a field in VASP (again, by damped steps, as the Born charges had missed their sum rule) (100 atoms): 1,736 s on 16 vCPUs (Intel Xeon).", "r²SCAN+rVV10 elastic constants in VASP, with no result: 735 s on 16 vCPUs (Intel Xeon)."]}